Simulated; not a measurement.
{"formula": "U2Ta6O19", "space_group": "Cmcm", "property": "Bader charges", "method": {"name": "r²SCAN+U (U = 1 eV on uranium), with Bader's analysis of the density", "program": "our DFT code", "known_error": "In our tests on over 100 crystals, our DFT code's and VASP's mean charges of an element differed by 0.01 e in the median, and by about 0.3 e at most, in perchlorates, where our DFT code's match a calculation with all the electrons."}, "notes": ["Sites are numbered by element in the order of the structure's list, and are given only where an element's atoms differ by 0.05 e or more.", "A Bader charge is not an oxidation state: in a salt it's usually smaller, and in an alloy it also counts how the atoms share the space.", "Our own script averages the atoms' charges, and gives any maximum of the density on a bond between two like atoms of a non-metal or metalloid to those atoms.", "The values leave out spin–orbit coupling.", "The remaining notes are on the crystal's structure and ground state.", "The ground state's moments on uranium are the spins alone, without the orbital moments that spin–orbit coupling brings. The real moments on uranium, and their order, may be quite different, or they may vanish.", "An order of f orbitals can distort a crystal far more here than it really does.", "In our tests on UO₂, CeO₂ and CeF₃, the gap in r²SCAN+U was about 1 to 3 eV too narrow (against the measured gaps in Chen and Kaltsoyannis, J. Phys. Chem. C 126, 11426, 2022; Lukens et al., Chemical Science, 2023; and Itoh et al., Journal of Luminescence, 2009).", "With spin–orbit coupling a gap in r²SCAN+U is usually too narrow, so it needn't be nearer the real one than the gap without.", "r²SCAN+U can choose the wrong magnetic order, or give one to a crystal that really has none."], "caution": "The crystal's structure or ground state is in some doubt; see the notes after the results.", "values": {"mean_charges_e": {"U": 2.67, "Ta": 3.07, "O": -1.25}, "charges_of_unlike_sites_e": {"O1": -1.19, "O2": -1.28, "O3": -1.19, "O4": -1.19, "O5": -1.24, "O6": -1.3, "O7": -1.27}, "mean_basin_volumes_Å3": {"U": 16.7, "Ta": 9.0, "O": 13.5}}, "structure": {"cell": {"a": 10.651, "b": 6.525, "c": 19.944}, "sites": [["U", "8e", 0.1686, 0, 0], ["Ta", "8f", 0, 0.1682, 0.1558], ["Ta", "16h", 0.1804, 0.3219, 0.6555], ["O", "4c", 0, 0.1114, 0.25], ["O", "8f", 0, 0.1319, 0.0539], ["O", "8f", 0, 0.297, 0.6582], ["O", "8g", 0.2067, 0.6956, 0.25], ["O", "16h", 0.131, 0.3731, 0.1546], ["O", "16h", 0.1592, 0.0066, 0.6446], ["O", "16h", 0.1923, 0.3091, 0.5562]], "relaxed_in": "r²SCAN+U (U = 1 eV on uranium)", "starting_structure": "a measured one from the Crystallography Open Database"}, "ground_state": {"method": "r²SCAN+U", "program": "our DFT code", "energy_above_hull_meV_per_atom": 0, "magnetic_order": "ferromagnetic", "kind_of_order_is_decided_in_this_method": false}, "notes_on_the_results": {"notes": ["The remaining notes are on the crystal's structure and ground state.", "The crystal's relaxation began in space group P6_3/mcm with 54 atoms in the primitive cell, and didn't keep that symmetry.", "One structure of this formula that might lie lower, U₂Ta₆O₁₉ (from the Materials Project, space group P6_3/mcm, with 54 atoms in its primitive cell), went uncalculated, so the energy above the hull may be too low.", "The magnetic order is undecided, since the lowest states are too close to rank with confidence.", "The ground state's band edges weren't searched for again with spin–orbit coupling, so its gap with that may be too wide."]}, "run_times": {"this_property": ["Our DFT code, r²SCAN+U single point with Bader charges (54 atoms, 60 k-points, spin-polarised): 5.5 min on 16 vCPUs (AMD EPYC)."]}}